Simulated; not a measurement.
{"formula": "Zr6CoNi", "space_group": "I4/mmm", "property": "magnetic ordering temperature, exchange couplings and magnons", "method": {"name": "r²SCAN linear response, with a classical Monte Carlo", "program": "The DFT code and UppASD 6.0.2"}, "notes": ["The spins are turned slightly, with all the electrons free to relax, and the energy is mapped on E = −Σ J e·e over pairs of unit vectors, so a positive J favours parallel spins.", "The Curie–Weiss temperature is much rougher than an ordering temperature, and can have the wrong sign where couplings compete.", "A coupling's neighbours are the number of such pairs that an atom of its first site has, on average.", "An element's sites are numbered as they come in the structure.", "The remaining notes are on the crystal's structure and ground state.", "r²SCAN puts the magnetic metals Cr, Fe and Co too low in energy beside many of their compounds, so one that has been made can seem unstable, most of all where that element is among its competing phases.", "r²SCAN can give a metal moments that are too large, or that the real one lacks, and can choose the wrong order."], "caution": "Some of these results are doubtful; see the notes after them.", "structure": {"cell": {"a": 4.563, "c": 15.146}, "sites": [["Zr", "4e", 0, 0, 0.2496], ["Zr", "8g", 0, 0.5, 0.1056], ["Co", "2a", 0, 0, 0], ["Ni", "2b", 0, 0, 0.5]], "relaxed_in": "r²SCAN", "starting_structure": "a calculated one from the Alexandria database"}, "values": {"curie_temperature_K": 232, "mean_field_temperature_K": 278, "curie_weiss_temperature_K": 278, "model_keeps_the_order": true, "magnon_bandwidth_meV": 158, "mean_spins_by_hirshfeld_partitioning_μB": {"Co": 1.43}, "chief_couplings": [{"pair": "Co–Co", "distance_Å": 4.56, "neighbours": 4, "J_meV": 3.6}, {"pair": "Co–Co", "distance_Å": 6.45, "neighbours": 4, "J_meV": 10.1}, {"pair": "Co–Co", "distance_Å": 8.23, "neighbours": 8, "J_meV": 1.1}, {"pair": "Co–Co", "distance_Å": 9.13, "neighbours": 4, "J_meV": -1.4}, {"pair": "Co–Co", "distance_Å": 10.46, "neighbours": 16, "J_meV": 0.39}, {"pair": "Co–Co", "distance_Å": 12.91, "neighbours": 4, "J_meV": 1.1}]}, "ground_state": {"method": "r²SCAN", "program": "dft", "energy_above_hull_meV_per_atom": 51, "magnetic_order": "ferrimagnetic"}, "notes_on_the_results": {"notes": ["In this calculation it is a metal. The moments on Zr2 (0.13 μB) and Ni (0.42 μB) count as induced, and not as spins. Induced moments are by Hirshfeld's partitioning. The spins of Co are given the atoms' own moments, by Hirshfeld's partitioning, since the DFT code's figure for the moment that turns with each is much smaller, or of the other sign. The magnons depend on that choice, and are rough.", "All of one atom's couplings add up to: Co +72.0 meV. The model fades them out between 12 and 24 Å, and each sum is of the faded ones, though the chief couplings are given whole.", "In the model this order is stable against every small turn, so no spiral, canting or other order lies lower.", "The magnons are from linear spin-wave theory without anisotropy, and the stiffness D of ħω = Dq² is 2790 meV Å². That is an exchange stiffness A of 3.3 pJ/m. The stiffness is for the crystal's own net moment, which is 0.32 times the sum of the model's spins. With the two so far apart, neither stiffness is given as a value. The higher magnons would be broadened by the electrons' spin flips.", "The response is on a k-mesh of 576 points, with a smearing of 0.1 eV.", "A metal's distant couplings converge slowly. In our test on 142 metals of up to 16 atoms, by the force theorem, a k-mesh 1.5 times as fine, with the couplings faded out by 36 Å, changed the mean-field temperature by a median 1%. It changed those stiffnesses and magnon speeds that we would give as values by a median 3%, and one in ten by over 14%, and it reversed the order's stability against small turns in 9 of the metals.", "The remaining notes are on the crystal's structure and ground state.", "Another structure of this formula, one from OQMD in space group Amm2, lies 36 meV per atom below the crystal."]}, "run_times": {"this_property": ["r²SCAN single point (8 atoms, 100 k-points, spin-polarised, light settings): 19 s on 4 vCPUs (Intel Xeon).", "r²SCAN single point with exchange couplings (8 atoms, 576 k-points, spin-polarised): 9.7 min on 8 vCPUs (Intel Xeon).", "UppASD, classical Heisenberg Monte Carlo temperature scan with the model's ground state and spin waves (1 spin and 185 couplings per cell, supercells of some thousands of spins): 6.0 min on 2 vCPUs (Intel Xeon).", "Together these used 91 vCPU-minutes."]}}